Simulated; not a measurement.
{"property": "how strain changes a hop's barrier", "host": "α-quartz", "formula": "SiO2", "defect": "an interstitial Ca", "symbol": "Ca_i", "method": "Plane-wave PAW DFT, in a supercell of 144 sites with one k-point away from Γ, Gaussian smearing of 0.01 eV and no symmetry, at 0 K and without vibrations, dispersion or spin–orbit coupling. The starts are the lowest form and the highest saddle of the lowest path for long-range travel that a search with elastic bands had found in r²SCAN, without strain and with an older build. r²SCAN relaxed the atoms to 0.005 eV/Å without strain, and to 0.01 at each strain of the series. The saddle, to twice those forces, came from a minimum-mode search that tested its curvature and order once but not its ends, and was mostly followed by relaxations across that mode and our own Newton steps along it. HSE06 and PBEsol each moved the atoms again, without strain. Each method has its own lattice and elastic constants, and its cutoff's middle is 570 eV in r²SCAN, 510 eV in HSE06 and 510 eV in PBEsol. Each relaxed cell was searched for lower electronic states. A strained one starts from the unstrained structure and magnetic order, so another form may come lower under strain. Dipoles come from the stress less the perfect supercell's, averaged over the defect's own symmetry. Charged formation energies have Kumagai and Oba's correction, with r²SCAN's static permittivity and its slope in the strain. Their dipoles take the band edge's own slope, in place of the program's estimated offset. A barrier is a plain difference of energies.", "known_error": "This kind missed its check against measurements. The main methods missed five measured migration volumes, all small, by 93% of their mean size on average. Only one was in a host with a gap, germanium, where r²SCAN has the right sign but over twice the size. No saddle's anisotropy was checked. A migration volume can depend on the supercell's size, mostly in oxides and Ge. In r²SCAN a larger supercell changed 13 of 77 migration volumes by over 10% and 0.5 Å³, with a median of 19% among those. Ten of them were among the 32 in oxides, and two among the five in Ge.", "definitions": "Strain and stress are positive in tension. The conventional cell's a lies along x and its b in the plane of x and y, and tensors are listed as xx, yy, zz, yz, xz and xy. The elastic dipole is minus the formation energy's slope in the strain, with the atoms' chemical potentials fixed. The relaxation volume is that energy's slope in the pressure, where 1 Å³ is 6.24 meV/GPa. It's the crystal's change of volume at a fixed number of sites. An atom's listed neighbours are only its nearest, and may leave out bonds that are over about a tenth longer. A charged defect's values depend on where its electrons go, and have the Fermi level tied to the valence band's top unless they name the conduction band. Where a strain splits either edge, dipoles and slopes take its mean. The barrier is the saddle's energy over the lowest form's, which needn't lie beside it, and leaves out the defect's formation. The migration dipole is the saddle's less the mean over the lowest form's orientations, and a positive migration volume means that pressure raises the barrier. Under biaxial strain the crystal is a film on the named plane with a free face, and under uniaxial stress a bar along the named direction with free sides, both by linear elasticity. Slopes are for the printed orientation under each equivalent plane or direction. The series takes at each sign the one that lowers the energy most, as if the defect could turn, and does so for the form and the saddle separately, so it gives the easiest copy of this hop, which needn't be enough for long-range travel. The barrier's slopes hold only while a strain splits the lowest form's orientations by less than kT.", "notes": ["In this host relaxation volumes, and the slopes that follow from them, can depend on the supercell's size. In r²SCAN a larger supercell changed 5 of 14 tested states' relaxation volumes in this host by 12 to 26%.", "The search for this path had a higher r²SCAN barrier in a larger supercell, so the barrier here, and any rate from it, probably depends on the cell's size.", "This charge needn't be the stable one at a given Fermi level.", "Without strain, one such path runs only along one line, or any equivalent one, and the search found none as low that spreads further."], "host_crystal": {"space_group": "P3_221", "a_b_c_Å": {"r²SCAN": [4.919, 4.919, 5.416], "HSE06": [4.982, 4.982, 5.467], "PBEsol": [4.949, 4.949, 5.441]}, "volume_per_atom_Å3": {"r²SCAN": 12.61, "HSE06": 13.06, "PBEsol": 12.82}, "bulk_modulus_GPa": {"r²SCAN": 38, "HSE06": 32, "PBEsol": 31}, "elastic_constants_in_r²SCAN_GPa": {"C11": 86, "C12": 9, "C13": 12, "C14": 18, "C24": -18, "C33": 106, "C44": 59, "C56": 18, "C66": 39}, "band_gap_eV": {"r²SCAN": 6.61, "HSE06": 7.7, "PBEsol": 5.73}, "gap_under_pressure_meV_per_GPa": {"r²SCAN": 93.1, "HSE06": 105.0, "PBEsol": 78.1}}, "lowest_form": {"charge": 2, "net_spin_μB": 0, "structure_in_r²SCAN": {"point_group_within_0.1_Å": "1", "in_words": "One Ca lies between the sites, with 6 O at 2.24 to 2.44 Å and 4 Si at 2.94 to 2.96 Å. One O has 2 Si at 1.66 Å and 1 Ca at 2.24 Å, and lies 0.50 Å from a site of O, which in the perfect crystal has 2 neighbours at a mean 1.61 Å. The host's other largest moves are O by 0.45 Å, Si by 0.42 Å, O by 0.40 Å and Si by 0.39 Å.", "nearest_atoms_Å": ["O -0.06 -1.12 -0.01", "Ca 0.06 1.12 0.01", "Si 1.07 -1.39 1.18", "Si -1.53 -1.26 -0.76", "O 0.06 3.33 0.39", "O 1.17 2.37 -1.68", "O -1.78 0.29 -1.27", "O 1.01 0.07 1.98", "O -1.62 1.84 1.62", "Si -1.41 3.41 1.16", "Si 1.18 3.75 -0.75", "O 0.00 -5.85 -5.27"]}, "Bader_charges_and_volumes_in_r²SCAN": "Ca +1.63 e and 11.9 Å³; O -1.67 e and 15.4 Å³; the perfect host's O -1.68 e and 17.6 Å³; the perfect host's Si +3.37 e and 2.7 Å³", "elastic_dipole_eV": {"r²SCAN": [0.8, 7.9, 1.1, -0.4, -0.3, 0.3], "HSE06": [0.4, 6.9, -0.4, 0.1, -0.4, 0.0], "PBEsol": [0.3, 6.7, 0.3, -0.1, -0.3, 0.1]}, "relaxation_volume_Å3": {"r²SCAN": 14.5, "HSE06": 12.5, "PBEsol": 13.5}, "relaxation_volume_with_the_Fermi_level_at_the_conduction_band_Å3": {"r²SCAN": 44.3, "HSE06": 46.1, "PBEsol": 38.5}}, "saddle": {"charge": 2, "net_spin_μB": 0, "structure_in_r²SCAN": {"point_group_within_0.1_Å": "1", "in_words": "One Ca lies between the sites, with 4 O at 2.24 to 2.29 Å and 4 Si at 2.90 to 3.07 Å. One O has 2 Si at 1.66 to 1.67 Å and 1 Ca at 2.25 Å, and lies 0.41 Å from a site of O, which in the perfect crystal has 2 neighbours at a mean 1.61 Å. The host's other largest moves are Si by 0.53 Å, O by 0.46 Å, O by 0.45 Å and Si by 0.43 Å.", "nearest_atoms_Å": ["O 0.92 -0.57 -0.30", "Ca -0.92 0.57 0.30", "Si 1.98 0.53 0.33", "Si 0.58 -1.73 -1.47", "O 0.93 1.67 0.91", "O -2.80 -0.20 1.34", "O -2.83 1.28 -0.72", "O 2.83 1.13 -0.86", "Si -3.89 0.53 0.32", "Si -2.21 2.62 -1.49", "Si -2.22 -1.56 2.09", "O 5.09 -3.15 4.93"]}, "Bader_charges_and_volumes_in_r²SCAN": "Ca +1.64 e and 12.5 Å³; O -1.67 e and 15.4 Å³", "elastic_dipole_eV": {"r²SCAN": [9.3, 1.8, 0.0, -1.0, -0.3, 0.1], "HSE06": [7.0, 1.4, -1.6, -0.8, -0.3, -0.1], "PBEsol": [7.5, 1.1, -0.6, -0.8, -0.1, 0.0]}, "relaxation_volume_Å3": {"r²SCAN": 17.0, "HSE06": 12.6, "PBEsol": 15.3}, "relaxation_volume_with_the_Fermi_level_at_the_conduction_band_Å3": {"r²SCAN": 46.8, "HSE06": 46.2, "PBEsol": 40.3}}, "hop": {"largest_moves_between_its_ends": "Ca by (0.0, -0.4, -1.8) Å", "barrier_eV": {"r²SCAN": 0.17, "HSE06": 0.16, "PBEsol": 0.18}, "migration_dipole_eV": {"r²SCAN": [4.9, -2.5, -1.1, -1.0, -0.3, 0.1], "HSE06": [3.3, -2.3, -1.2, -0.8, -0.3, -0.1], "PBEsol": [4.0, -2.4, -1.0, -0.8, -0.1, 0.0]}, "migration_volume_Å3": {"r²SCAN": 2.5, "HSE06": 0.0, "PBEsol": 1.7}, "slopes_of_the_barrier": {"meV_per_%_of_biaxial_strain": {"(0 0 1)": {"r²SCAN": -27, "HSE06": -12, "PBEsol": -18}}, "meV_per_%_of_strain_under_uniaxial_stress": {"[1 0 0]": {"r²SCAN": -58, "HSE06": -38, "PBEsol": -47}, "[1 1 0]": {"r²SCAN": 10, "HSE06": 10, "PBEsol": 12}, "[0 1 0]": {"r²SCAN": 14, "HSE06": 11, "PBEsol": 12}}}, "classical_rates_with_an_assumed_prefactor_of_1e13_per_s": {"at_400_°C": "A method's barrier is under 3 kT, so such a rate doesn't apply."}}, "agreement_of_the_methods": "Each of the defect's volumes and slopes has 3 methods. Of the 9 that aren't close to zero, they differ on the sign of 1 (the migration volume), and their range is a median 24% of the largest size.", "series_in_r²SCAN": {"hydrostatic_pressure": {"volume_change_%": [-1.5, 0.0, 1.5], "pressure_GPa": [0.59, 0.0, -0.55], "lowest_form": {"mean_distance_from_Ca_to_its_6_nearest_O_Å": [2.354, 2.352, 2.352]}, "saddle": {"mean_distance_from_Ca_to_its_4_nearest_O_Å": [2.258, 2.264, 2.27]}, "barrier_eV": [0.182, 0.172, 0.164]}, "biaxial_strain_on_(0 0 1)": {"strain_%": [-2.0, -1.0, 0.0, 1.0, 2.0], "stress_GPa": [-2.01, -0.96, 0.0, 0.89, 1.7], "volume_change_per_unit_strain": 1.77, "lowest_form": {"mean_distance_from_Ca_to_its_6_nearest_O_Å": [2.374, 2.363, 2.352, 2.348, 2.348]}, "saddle": {"mean_distance_from_Ca_to_its_4_nearest_O_Å": [2.245, 2.254, 2.264, 2.274, 2.281]}, "barrier_eV": [0.239, 0.203, 0.172, 0.148, 0.128]}, "uniaxial_stress_along_[1 0 0]_unless_another_is_named": {"strain_%": [-1.0, 0.0, 1.0], "stress_GPa": [-0.77, 0.0, 0.77], "volume_change_per_unit_strain": 0.74, "lowest_form": {"direction": ["[1 0 0]", null, "[1 1 0]"], "mean_distance_from_Ca_to_its_6_nearest_O_Å": [2.35, 2.352, 2.351]}, "saddle": {"direction": ["[0 1 0]", null, "[1 0 0]"], "mean_distance_from_Ca_to_its_4_nearest_O_Å": [2.262, 2.264, 2.27]}, "barrier_eV": [0.199, 0.172, 0.141]}}, "run_times": ["r²SCAN relaxation and search for lower states of the perfect supercell, in the DFT code (144 atoms): 97 s on 8 vCPUs (AMD EPYC).", "r²SCAN relaxation and search for lower states, in the DFT code (145 atoms): 105 s on 8 vCPUs (AMD EPYC).", "r²SCAN relaxations and searches for lower states under strain of the perfect supercell, in the DFT code, 5 runs (144 atoms): 147 to 279 s each on 8 vCPUs (AMD EPYC).", "r²SCAN relaxations and searches for lower states under strain, in the DFT code (145 atoms): 614 s on 8 vCPUs (AMD EPYC).", "r²SCAN saddle search and search for lower states, in the DFT code (145 atoms): 417 s on 8 vCPUs (AMD EPYC).", "r²SCAN saddle searches and searches for lower states under strain, in the DFT code (145 atoms): 1,245 s on 8 vCPUs (Intel Xeon).", "HSE06 relaxation and search for lower states of the perfect supercell, in the DFT code (144 atoms): 24 s on one H200.", "HSE06 relaxation and search for lower states, in the DFT code (145 atoms): 26 s on one H200.", "HSE06 saddle search and search for lower states, in the DFT code (145 atoms): 24 s on one H200.", "PBEsol relaxation and search for lower states of the perfect supercell, in the DFT code (144 atoms): 44 s on 8 vCPUs (AMD EPYC).", "PBEsol relaxation and search for lower states, in the DFT code (145 atoms): 144 s on 8 vCPUs (Intel Xeon).", "PBEsol saddle search and search for lower states, in the DFT code (145 atoms): 51 s on 8 vCPUs (AMD EPYC)."]}